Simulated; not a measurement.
{"formula": "GeSi", "crystal": "ordered SiGe", "space_group": "F-43m", "property": "how much a point defect lowers the lattice thermal conductivity", "of": {"defect": "Bi on Si's site", "site": "4c (0.25, 0.25, 0.25)", "charge": 1, "unpaired_electrons": 0, "guest's_distance_from_that_site_in_r²SCAN_Å": 0.01, "masses_amu": {"Bi": 209.0, "Si": 28.1}, "1e20_per_cm3_as_percent_of_the_atoms": 0.21}, "series": ["Defects on Si's site in ordered SiGe, at a charge of +1, as scatterers of heat", "Bi on Si's site in ordered SiGe, at each charge, as a scatterer of heat", "Bi on Si's site in different crystals, at a charge of +1, as a scatterer of heat"], "method": {"programs": "VASP 6.6.1 for the forces, phono3py 4.13 for three-phonon scattering and the Boltzmann equation, FourPhonon 1.3 for four-phonon scattering, and our own scripts for the sum over the three lowest branches, isotope scattering (by Tamura's formula), relaxations, force constants and T-matrix", "steps": ["The defect's spin and starting structure were taken from a separate search of ours in VASP, among several structures. By that search's energies in r²SCAN, set against HSE06's band edges, this is its stable charge for Fermi levels from 0 to 1.07 eV above the valence-band top, in a gap of 1.09 eV.", "It was relaxed in r²SCAN in supercells of 64 and 216 sites, and from r²SCAN's structure in HSE06 and in PBEsol in 64, each at that method's own lattice constants, in a uniform background charge. Since one k-point can distort a defect in the small supercell, r²SCAN relaxed it there with 4 symmetric ones, and the force that one alone then leaves was taken out of the other two methods' relaxations. Its distances and stretching constants are given for the large supercell in r²SCAN, and for the small one in the other two.", "In each of those, force constants were calculated for the guest and its first neighbours, and for any far-moved or spin-bearing atoms and their neighbours, by moves of ±0.02 Å, with symmetry used for equivalent atoms. In r²SCAN's small supercell that was done for the nearest 17 atoms, out to about the second neighbours, and every method takes the outer ones' part from there. HSE06 and PBEsol take the change from the small supercell to the large one from r²SCAN. Further out, to about 11 Å, the change in the force constants comes from the defect's strain and the pure crystal's third-order constants.", "Each phonon's rate of scattering is the T-matrix's, which holds to all orders for one defect in an endless crystal (after Mingo and others, 2010). It's averaged over the defect's orientations, multiplied by the concentration, and added to the phonon's other rates. A rate that is given for a frequency is a weighted mean over the phonons within about 12% of it, each scaled to it as the fourth power (or within about 20% and as the square, for the pure crystal's). So near a sharp resonance it can be far from the rate at that very frequency. Mass and bonds interfere, so their separate parts don't add up to the whole. A resonance here is a frequency at which one scattering channel's phase shift rises through an odd multiple of π/2, where that channel scatters as strongly as it can. It may be sharp or very broad, and is counted only if the shift goes on by at least 0.1π before it falls back. The shifts are found with the crystal's spectrum smoothed over about 0.2% of its highest frequency, so a resonance that needs a sharper feature of that spectrum, such as a flat band's edge, isn't counted. In 200 tests on coarser grids of frequencies and wavevectors, 96% gave the same result within 3%. In the others the lowest resonance moved by up to 60%, or was found on only one grid.", "The pure crystal was relaxed in each method, at 0 K and with no thermal expansion. HSE06's was relaxed in r²SCAN with the hybrid's change in the forces and stress added, as found in a supercell of 64 atoms.", "Its harmonic force constants come from moving each atom by ±0.02 Å, in r²SCAN in a supercell of 216 atoms. HSE06's and PBEsol's are those, plus the method's own difference from r²SCAN in 64 atoms. Each supercell has one k-point, away from Γ, and a cutoff of 420 eV. The host's Ge has its d shell in the PAW core. The dipoles' long-range part has VASP's Born charges in PBEsol, and the electronic permittivity in r²SCAN from our DFT code.", "Its third- and fourth-order constants were fitted to the forces in small, randomly shaken supercells, in r²SCAN and in PBEsol. HSE06 has no fit of its own. It takes r²SCAN's, with the third order multiplied by 1.01, the ratio of the two methods' cubic forces in one shaken supercell.", "The conductivity is the lattice's alone, with three-phonon, four-phonon and natural isotope scattering, and is a mean over directions unless one is named. Relaxation times were summed over a mesh of 29,791 wavevectors, except in the three lowest branches, which our own script summed over 6,000 distinct ones that crowd towards Γ. There the three- and four-phonon rates are interpolated, with the three-phonon ones near Γ calculated on meshes two and four times as fine. For longer waves than were calculated, both are taken to fall as the square of the frequency. What the full solution of the Boltzmann equation adds to the relaxation times' result was taken from a mesh of 9,261 wavevectors, and the tunnelling between branches was added."], "known_error": "This method missed our pass mark against measurements at 300 K. For 11 impurities that give few free carriers, r²SCAN's added thermal resistivity is typically off by a factor of 1.6, either way, where the mark was 1.5. The worst three are off by 2.5 to 3, and the conductivity itself typically by 22%. Of 21 pairs of their samples that differ clearly, 15 are in the right order. A twelfth impurity gave no result. It's much worse for dopants that give free carriers. For five in Si, 3C-SiC and GaN, the measured added resistivity is typically four times r²SCAN's, and can be far more, probably because the carriers' own scattering is left out. So these values aren't those of a crystal with that many free carriers. The change in the force constants is cut off beyond the nearest atoms, in every method alike. Against r²SCAN's own forces for a frozen sound wave, on ten dopants, that put the bonds' part of the scattering off by about 10% in the middle of the acoustic band, and by a typical factor of 1.5 (2.7 at worst) at the lowest frequencies tested, either way. Against published calculations of 12 defects, r²SCAN's added resistivity is within 40% for nine. For three shallow dopants it's about two to four times smaller than theirs, which we haven't explained."}, "results": {"r²SCAN": {"mean_conductivity_at_300_K_without_free_carriers_W_per_m_K": {"pure": 128, "1e17 per cm³": 125, "1e18 per cm³": 112, "1e19 per cm³": 82.9, "1e20 per cm³": 41.0, "1e21 per cm³": 14.3}, "defects_per_cm3_that_lower_it_by": {"a tenth": 6.9e+17, "half": 2.9e+19}, "with_1e20_defects_per_cm3": {"fall_at_300_K_percent": 68, "added_thermal_resistivity_at_300_K_m_K_per_kW": 17, "conductivity_at_300_K_with_part_of_the_scattering_W_per_m_K": {"the change of mass alone": 42.1, "the change of the bonds alone": 85.7}, "other_conductivities_W_per_m_K": {"at 200 K": {"pure": 194, "with_defects": 55.0}, "at 400 K": {"pure": 95.0, "with_defects": 34.1}, "at 600 K": {"pure": 61.1, "with_defects": 26.1}, "with boundaries that limit free paths to 20 nm, at 300 K": {"pure": 10.5, "with_defects": 8.03}, "with boundaries that limit free paths to 100 nm, at 300 K": {"pure": 29.5, "with_defects": 16.2}, "with boundaries that limit free paths to 1000 nm, at 300 K": {"pure": 73.1, "with_defects": 25.2}}, "below_which_half_of_the_heat_is_carried_by_relaxation_times_at_300_K": {"frequency_THz": {"pure": 2.1}, "free_path_nm": {"pure": 780}}, "mean_scattering_rates_of_phonons_at_300_K_per_ns": {"0.5 THz": {"by_the_defects": 0.071, "by_their_mass_alone": 0.065, "by_their_bonds_alone": 0.0023, "in_the_pure_crystal": 0.74}, "1 THz": {"by_the_defects": 2.0, "by_their_mass_alone": 1.5, "by_their_bonds_alone": 0.044, "in_the_pure_crystal": 1.9}, "1.5 THz": {"by_the_defects": 56, "by_their_mass_alone": 17, "by_their_bonds_alone": 0.33, "in_the_pure_crystal": 2.6}, "2 THz": {"by_the_defects": 190, "by_their_mass_alone": 230, "by_their_bonds_alone": 2.5, "in_the_pure_crystal": 4.0}, "3 THz": {"by_the_defects": 53, "by_their_mass_alone": 55, "by_their_bonds_alone": 56, "in_the_pure_crystal": 22}, "4 THz": {"by_the_defects": 51, "by_their_mass_alone": 40, "by_their_bonds_alone": 27, "in_the_pure_crystal": 33}}}, "lowest_resonance": {"frequency_THz": 1.8}, "the_guest's_neighbours": [{"to": "4 Ge", "distance_Å": 2.68, "stretching_constant_eV_per_Å2": 6.7}], "Si's_neighbours_in_the_pure_crystal": [{"to": "4 Ge", "distance_Å": 2.4, "stretching_constant_eV_per_Å2": 7.3}], "principal_stiffnesses_against_moving_that_atom_alone_eV_per_Å2": {"Bi": [11.5, 11.5, 11.5], "Si in the pure crystal": [13.1, 13.1, 13.1]}}, "HSE06": {"mean_conductivity_at_300_K_without_free_carriers_W_per_m_K": {"pure": 133, "1e17 per cm³": 131, "1e18 per cm³": 118, "1e19 per cm³": 87.5, "1e20 per cm³": 43.6, "1e21 per cm³": 15.3}, "defects_per_cm3_that_lower_it_by": {"a tenth": 7.6e+17, "half": 3e+19}, "with_1e20_defects_per_cm3": {"fall_at_300_K_percent": 67, "added_thermal_resistivity_at_300_K_m_K_per_kW": 15, "conductivity_at_300_K_with_part_of_the_scattering_W_per_m_K": {"the change of mass alone": 44.7, "the change of the bonds alone": 91.0}, "other_conductivities_W_per_m_K": {"at 200 K": {"pure": 203, "with_defects": 58.8}, "at 400 K": {"pure": 99.5, "with_defects": 36.2}, "at 600 K": {"pure": 64.4, "with_defects": 27.8}, "with boundaries that limit free paths to 20 nm, at 300 K": {"pure": 10.7, "with_defects": 8.26}, "with boundaries that limit free paths to 100 nm, at 300 K": {"pure": 30.5, "with_defects": 16.8}, "with boundaries that limit free paths to 1000 nm, at 300 K": {"pure": 75.5, "with_defects": 26.1}}, "below_which_half_of_the_heat_is_carried_by_relaxation_times_at_300_K": {"frequency_THz": {"pure": 2.2}, "free_path_nm": {"pure": 810}}, "mean_scattering_rates_of_phonons_at_300_K_per_ns": {"0.5 THz": {"by_the_defects": 0.069, "by_their_mass_alone": 0.064, "by_their_bonds_alone": 0.0021, "in_the_pure_crystal": 0.68}, "1 THz": {"by_the_defects": 1.9, "by_their_mass_alone": 1.4, "by_their_bonds_alone": 0.039, "in_the_pure_crystal": 1.9}, "1.5 THz": {"by_the_defects": 50, "by_their_mass_alone": 17, "by_their_bonds_alone": 0.29, "in_the_pure_crystal": 2.6}, "2 THz": {"by_the_defects": 210, "by_their_mass_alone": 230, "by_their_bonds_alone": 2.1, "in_the_pure_crystal": 3.8}, "3 THz": {"by_the_defects": 52, "by_their_mass_alone": 55, "by_their_bonds_alone": 55, "in_the_pure_crystal": 22}, "4 THz": {"by_the_defects": 50, "by_their_mass_alone": 40, "by_their_bonds_alone": 25, "in_the_pure_crystal": 30}}}, "lowest_resonance": {"frequency_THz": 1.8}, "the_guest's_neighbours": [{"to": "4 Ge", "distance_Å": 2.66, "stretching_constant_eV_per_Å2": 7.2}], "Si's_neighbours_in_the_pure_crystal": [{"to": "4 Ge", "distance_Å": 2.4, "stretching_constant_eV_per_Å2": 7.7}], "principal_stiffnesses_against_moving_that_atom_alone_eV_per_Å2": {"Bi": [11.9, 11.9, 11.9], "Si in the pure crystal": [13.5, 13.5, 13.5]}}, "PBEsol": {"mean_conductivity_at_300_K_without_free_carriers_W_per_m_K": {"pure": 107, "1e17 per cm³": 105, "1e18 per cm³": 95.3, "1e19 per cm³": 72.9, "1e20 per cm³": 38.5, "1e21 per cm³": 13.8}, "defects_per_cm3_that_lower_it_by": {"a tenth": 8.3e+17, "half": 3.8e+19}, "with_1e20_defects_per_cm3": {"fall_at_300_K_percent": 64, "added_thermal_resistivity_at_300_K_m_K_per_kW": 17, "conductivity_at_300_K_with_part_of_the_scattering_W_per_m_K": {"the change of mass alone": 39.6, "the change of the bonds alone": 73.5}, "other_conductivities_W_per_m_K": {"at 200 K": {"pure": 168, "with_defects": 52.1}, "at 400 K": {"pure": 77.5, "with_defects": 31.4}, "at 600 K": {"pure": 48.1, "with_defects": 23.3}, "with boundaries that limit free paths to 20 nm, at 300 K": {"pure": 9.7, "with_defects": 7.57}, "with boundaries that limit free paths to 100 nm, at 300 K": {"pure": 26.1, "with_defects": 15.2}, "with boundaries that limit free paths to 1000 nm, at 300 K": {"pure": 61.0, "with_defects": 23.5}}, "below_which_half_of_the_heat_is_carried_by_relaxation_times_at_300_K": {"frequency_THz": {"pure": 1.9}, "free_path_nm": {"pure": 840}}, "mean_scattering_rates_of_phonons_at_300_K_per_ns": {"0.5 THz": {"by_the_defects": 0.092, "by_their_mass_alone": 0.083, "by_their_bonds_alone": 0.0033, "in_the_pure_crystal": 0.9}, "1 THz": {"by_the_defects": 3.2, "by_their_mass_alone": 2.1, "by_their_bonds_alone": 0.064, "in_the_pure_crystal": 2.1}, "1.5 THz": {"by_the_defects": 260, "by_their_mass_alone": 35, "by_their_bonds_alone": 0.56, "in_the_pure_crystal": 2.7}, "2 THz": {"by_the_defects": 48, "by_their_mass_alone": 190, "by_their_bonds_alone": 12, "in_the_pure_crystal": 7.5}, "3 THz": {"by_the_defects": 44, "by_their_mass_alone": 33, "by_their_bonds_alone": 38, "in_the_pure_crystal": 34}, "4 THz": {"by_the_defects": 49, "by_their_mass_alone": 36, "by_their_bonds_alone": 30, "in_the_pure_crystal": 35}}}, "lowest_resonance": {"frequency_THz": 1.6}, "the_guest's_neighbours": [{"to": "4 Ge", "distance_Å": 2.68, "stretching_constant_eV_per_Å2": 6.7}], "Si's_neighbours_in_the_pure_crystal": [{"to": "4 Ge", "distance_Å": 2.41, "stretching_constant_eV_per_Å2": 7.2}], "principal_stiffnesses_against_moving_that_atom_alone_eV_per_Å2": {"Bi": [10.7, 10.7, 10.7], "Si in the pure crystal": [12.3, 12.3, 12.3]}}}, "agreement": "At 300 K, 1e20 of these defects per cm³ lower the mean conductivity by 68% in r²SCAN, 67% in HSE06 and 64% in PBEsol. So the methods agree closely on the added resistivity, whose largest value is 1.08 times the smallest. Beside that of the Si that it replaces, the guest's mean stiffness is 12% lower in r²SCAN, 12% lower in HSE06 and 13% lower in PBEsol. In every method the change of mass alone scatters more than that of the bonds. The lowest resonance is at 1.8 THz in r²SCAN, 1.8 THz in HSE06 and 1.6 THz in PBEsol.", "structure": {"host": {"cell_in_Å": {"r²SCAN": {"a": 5.553}, "HSE06": {"a": 5.546}, "PBEsol": {"a": 5.56}}, "sites_in_r²SCAN": [["Ge", "4a", 0.0, 0.0, 0.0], ["Si", "4c", 0.25, 0.25, 0.25]], "starting_structure": "a calculated one from the Materials Project"}, "the_guest's_place_in_r²SCAN_as_fractions_of_the_cell": [0.251, 0.251, 0.249], "nearby_atoms_in_r²SCAN_in_Å_from_the_guest_with_x_along_a_and_y_in_the_plane_of_a_and_b": [["Bi", 0.0, 0.0, 0.0], ["Ge", -1.55, -1.55, -1.54], ["Ge", 1.55, 1.55, -1.55], ["Ge", 1.54, -1.55, 1.55], ["Ge", -1.55, 1.54, 1.55], ["Si", 2.82, 2.82, 0.02], ["Si", -2.83, 0.01, -2.82], ["Si", -0.02, 2.82, -2.82], ["Si", 2.82, 0.01, 2.83], ["Si", 2.82, -2.83, -0.01], ["Si", 0.01, -2.83, -2.82], ["Si", 2.82, -0.02, -2.82], ["Si", -2.83, 2.82, -0.01], ["Si", 0.01, 2.82, 2.83], ["Si", -2.83, -2.83, 0.02], ["Si", -0.02, -2.83, 2.83], ["Si", -2.83, -0.02, 2.83]]}, "notes": {"on all the methods": ["These values are for this defect alone, spread at random, with no clusters or precipitates. The higher concentrations may be far more than the crystal can dissolve.", "A charged defect comes with free carriers or with other defects that balance its charge, and their own scattering is left out, as is any heat that carriers conduct. For a shallow dopant, the free carriers can scatter more than the dopant does.", "Spin–orbit coupling is left out.", "In r²SCAN, the added resistivity at 1e20 per cm³ changes by 1.6% without the finest mesh of wavevectors, by relaxation times, and by 0.11% if the second neighbours' own force constants come from the strain alone.", "In the small supercell, one k-point leaves a force of up to 0.10 eV/Å in r²SCAN on the structure that was relaxed with several. So the defect feels its periodic images strongly there, and the other methods' differences from r²SCAN are less sure.", "The real material's atoms are disordered, which scatters phonons strongly. This ordered model conducts much better, so a defect lowers its conductivity by a larger share.", "The pure crystal's own force constants and scattering rates were calculated once beforehand, in 105 core-hours, which the runs below leave out.", "VASP prints its BRMIX warning once in a charged cell's first, rough run, since that starts from neutral atoms' density. That one is harmless."]}, "run_times": ["r²SCAN relaxation in VASP, 2 runs (64 to 216 atoms): 251 to 791 s each on 32 vCPUs (AMD EPYC).", "r²SCAN relaxation in VASP (64 atoms): 81 s on 16 vCPUs (AMD EPYC).", "r²SCAN force constants in VASP (64 atoms): 560 s on 16 vCPUs (Intel Xeon).", "the change in the force constants, and the supercell's stability, 4 runs: 1 to 2 s each on 4 vCPUs (AMD EPYC, Intel Xeon).", "r²SCAN force constants in VASP, 2 runs (216 atoms): 1,104 to 1,198 s each on 32 vCPUs (AMD EPYC, Intel Xeon).", "the T-matrix, and the Boltzmann equation in phono3py, 3 runs: 291 to 484 s each on 16 vCPUs (AMD EPYC, Intel Xeon).", "the scattering's phase shifts, for any resonances, 3 runs: 107 to 129 s each on 16 vCPUs (AMD EPYC).", "HSE06 relaxation in VASP (64 atoms): 392 s on 16 vCPUs (AMD EPYC).", "HSE06 force constants in VASP (64 atoms): 1,007 s on 16 vCPUs (AMD EPYC).", "PBEsol relaxation in VASP (64 atoms): 35 s on 16 vCPUs (Intel Xeon).", "PBEsol force constants in VASP (64 atoms): 123 s on 16 vCPUs (AMD EPYC)."]}